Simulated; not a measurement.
{"fragment": "Al(N(CH3)2)3I", "formula": "AlC6H18N3I", "face": "θ-CuAl₂(001)", "about": "Part of a network of reactions for the thermal atomic layer deposition of CuAl2 on itself. The slab was cut from the crystal at rev-vdW-DF2's lattice (a = 6.044, c = 4.870 Å), and is 7.1 Å thick, with its lowest 55% of atoms held and Al outermost. In rev-vdW-DF2 it had the lowest surface energy of 29 endings of 9 low-index faces that aren't polar, each in its smallest cell, at chemical potentials midway between those of the film's equilibria with its two neighbouring solids. In rev-vdW-DF2's tests of this slab with Cl, CO and an adatom, a finer k-mesh than the energies' moved an energy of adsorption by up to 0.07 eV (5.8%), a wider cell (where the site was the same) by 0.02 eV (1.8%), and more held layers by 0.10 eV (8.0%), where the percentages are of those energies' mean size. The film is taken to be this form of the crystal, though it may grow in another, or be amorphous.", "method": "Plane-wave PAW DFT. rev-vdW-DF2 made the structures and vibrations, from starts that learned potentials proposed, and r²SCAN+rVV10, optB88-vdW and RPBE are single points on those structures. optB88-vdW is close kin to rev-vdW-DF2, so their agreement shows little, and RPBE has no dispersion, so it binds large fragments too weakly. A star marks what is adsorbed. Each fragment is alone in its cell on a clean face, where a film that grows is crowded and rough. Energies are electronic, with no zero-point energy unless they say so. The slab is Al80Cu30, with its lowest 60 atoms held, in a cell of 1.83 nm² by 25 Å, with a dipole correction. Its k-mesh is 2×2 shifted for structures and 3×3 for energies, which are extrapolated from a Gaussian smearing of 0.2 eV. Each energy had a search for lower electronic states. rev-vdW-DF2's also tested for a magnet, and the other methods have spin only where it found one. Free molecules and solids were relaxed in rev-vdW-DF2 too, in cells and meshes of their own, and each method has one cutoff for them and the slab. Atoms count as bonded within 1.22 times the sum of their covalent radii plus 0.1 Å, and hollows of different stacking aren't told apart. Wavenumbers are with the slab held still, so by the reduced mass the stretch of a bond to one of its atoms is too low, by up to about half where that atom is much the lighter.", "search": "The learned potential PET-MAD relaxed 112 starts, which were made by docking it at random sites. It then tried 96 changes to the lowest. Another learned potential relaxed 144 more starts. DFT relaxed 2 of the proposed structures.", "known_errors": ["Against 9 binding energies of H, O and small molecules on Ru, Rh and Ir, derived from measurements, the mean absolute error was 0.33 eV (29% of the mean size) in rev-vdW-DF2, 0.49 (43%) in r²SCAN+rVV10, 0.33 (29%) in optB88-vdW and 0.29 (25%) in RPBE. In rev-vdW-DF2, all of them were too strong. RPBE's error is mostly that of NH₃ and two alkanes, which it binds too weakly or not at all. In rev-vdW-DF2, 7 differences between them of over 0.2 eV (0.61 on average) were 25% off, and 100% had the right sign. So rev-vdW-DF2 missed our pass mark (0.2 eV and 25%, with differences under 50% off and 85% right in sign). Trends between faces are barely tested. No measured case had a halogen, a precursor or a large ligand, or was on Mo or a compound.", "In all 26 whole reactions that were checked against tabulated enthalpies (of metal halides, carbonyls and RuO₄), all four methods put the way from the gaseous precursor to the film too far uphill, by a mean 1.6 to 1.9 eV a molecule (47% to 57% of the mean size). Their spread doesn't show this error, and how it's shared among the steps is unknown.", "A random 75 early fragments were searched again, about three times as hard and from another seed. In rev-vdW-DF2 that found a state over 0.1 eV lower (3% of a mean formation energy) in 6 of them, by at most 0.8 eV. The larger ones among them had had about 50 to 65 starts on PET-MAD, where later ones have 112."], "first_starts_that_became_something_else_on_PET-MAD": {"Al(N(CH3)2)3* + I*": 43, "Al(N(CH3)2)2I* + N(CH3)2*": 3}, "formation_energy_eV": {"reaction": "Al(solid) + 6 CH4(g) + 3 NH3(g) + HI(g) → Al(N(CH3)2)3I* + 8 H2(g)", "rev-vdW-DF2": 0.45, "r²SCAN+rVV10": 0.89, "optB88-vdW": -0.08, "RPBE": 4.25, "range": "4.33 eV, 305% of their mean size (0.97 eV without RPBE)", "signs": "differ"}, "in_rev-vdW-DF2": {"bonded": "Al to 2 Al; N to 1 Al (×3)", "bonds_to_the_slab_Å": {"Al1–Al(s)": [3.04, 3.04], "N6–Al(s)": [2.09], "N15–Al(s)": [2.09], "N24–Al(s)": [2.06]}, "own_bonds_Å": {"Al1–N6": 1.96, "C2–N6": 1.49, "N6–C7": 1.49, "Al1–N15": 1.96, "C11–N15": 1.49, "N15–C16": 1.49, "Al1–N24": 1.95, "C20–N24": 1.49, "N24–C25": 1.49, "Al1–I29": 2.59}, "bader_charge_e": -1.15, "bader_charges_e": {"Al1": 2.33, "C2": 0.27, "N6": -1.5, "C7": 0.27, "C11": 0.27, "N15": -1.5, "C16": 0.27, "C20": 0.26, "N24": -1.5, "C25": 0.26, "I29": -0.72}, "work_function_eV": {"clean": 4.06, "with_it": 3.82}, "largest_move_of_a_slab_atom_Å": 0.41, "poses_and_their_eV_above_it_on_the_structures_mesh": [["Al to 2 Al; N to 1 Al (×3)", 0.0], ["Al to 1 Al; N to 1 Al (×3)", 0.24]], "structure_Å": "Al1 0.00 0.00 2.88; C2 -0.68 -2.81 2.97; H3 -0.34 -3.84 2.79; H4 -1.66 -2.70 2.49; H5 -0.77 -2.64 4.05; N6 0.31 -1.87 2.37; C7 1.64 -2.34 2.85; H8 1.73 -2.24 3.94; H9 1.77 -3.40 2.57; H10 2.46 -1.79 2.37; C11 2.71 0.93 2.86; H12 3.44 1.71 2.59; H13 2.72 0.80 3.96; H14 3.06 0.00 2.39; N15 1.36 1.32 2.38; C16 1.11 2.66 2.97; H17 1.99 3.30 2.80; H18 0.92 2.59 4.05; H19 0.26 3.15 2.48; C20 -2.12 1.94 2.93; H21 -1.52 2.71 2.44; H22 -3.18 2.16 2.73; H23 -1.95 1.98 4.02; N24 -1.79 0.59 2.39; C25 -2.85 -0.32 2.92; H26 -2.74 -0.46 4.01; H27 -3.84 0.13 2.72; H28 -2.82 -1.29 2.42; I29 0.05 -0.02 5.46; Al(s) 0.31 -1.58 0.30; Al(s) 1.20 1.09 0.30; Al(s) -1.88 0.62 0.33"}, "run_times": ["a search for a fragment's poses with the learned potential PET-MAD (139 atoms): 1,609 s on 16 vCPUs (Intel Xeon).", "relaxations with a learned potential, and not DFT (139 atoms): 44 s on one shared H100.", "rev-vdW-DF2 relaxation of a slab, 3 runs (110 to 139 atoms): 31 to 723 s each on 16 vCPUs (AMD EPYC, Intel Xeon).", "rev-vdW-DF2 single point on a slab, with a search for lower electronic states, 3 runs (110 to 139 atoms): 31 to 278 s each on 16 vCPUs (AMD EPYC).", "r²SCAN+rVV10 single point on a slab, with a search for lower electronic states, 2 runs (110 to 139 atoms): 165 to 243 s each on 16 vCPUs (AMD EPYC).", "optB88-vdW single point on a slab, with a search for lower electronic states, 2 runs (110 to 139 atoms): 66 to 128 s each on 16 vCPUs (AMD EPYC).", "RPBE single point on a slab, with a search for lower electronic states, 2 runs (110 to 139 atoms): 41 to 124 s each on 16 vCPUs (AMD EPYC, Intel Xeon).", "rev-vdW-DF2 force constants of an adsorbate by finite differences in the DFT code, 5 runs (139 atoms): 574 to 1,651 s each on 16 vCPUs (AMD EPYC, Intel Xeon)."]}